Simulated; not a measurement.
{"formula": "Mn2FeCo", "space_group": "F-43m", "property": "orbital make-up of the electronic states", "method": {"name": "r²SCAN, with Löwdin's projections of the states", "program": "our DFT code", "known_error": "In our tests on 61 crystals, our DFT code and VASP agreed within 0.05 eV on a centre and 1 point on a share nine times in ten, but another choice of orbitals often changes a share by 10 to 60% of itself, and typically moves a centre by 0.1 eV, or by 0.3 for an early metal's d and 0.7 for a metal's p."}, "notes": ["Our DFT code projects the states on free atoms' orbitals, made orthogonal by Löwdin's method, and our own script averages over energy, so counts and shares are approximate.", "A shell's centre is the mean energy of the middle 80% of its filled states, over all its element's atoms, and its marks are the means around their 10% and 90% points. Its count includes its share of the bonds, so a formally empty shell has one too.", "Energies are from the Fermi level, and states are counted down to −12 eV. A shell may have gaps between its marks, so its centre is a mean and needn't be a level. Weight in a distant band can pull a mark far out, and the centre too.", "Densities of states are of both spins, and are converged to about 5%, except beside narrow peaks and in dips. Those at the Fermi level are averaged over about 0.1 eV, so beside a steep edge they take in its tail.", "The rest of the states lies in shells that aren't named, such as most elements' outer s, or in no orbital, as between the atoms. Most metals' empty p shells aren't projected on, so their neighbours' counts and shares take in part of that weight.", "The remaining notes are on the crystal's structure and ground state.", "r²SCAN puts the magnetic metals Cr, Fe and Co too low in energy beside many of their compounds, so one that has been made can seem unstable, most of all where that element is among its competing phases.", "r²SCAN can give a metal moments that are too large, or that the real one lacks, and can choose the wrong order.", "r²SCAN's large moments on Mn made several metals' volumes over 5% too large in our tests."], "caution": "The crystal's structure or ground state is in some doubt; see the notes after the results.", "structure": {"cell": {"a": 5.866}, "sites": [["Mn", "4a", 0, 0, 0], ["Mn", "4c", 0.25, 0.25, 0.25], ["Fe", "4b", 0.5, 0.5, 0.5], ["Co", "4d", 0.75, 0.75, 0.75]], "relaxed_in": "r²SCAN", "starting_structure": "a calculated one from the Alexandria database"}, "values": {"filled_shells": {"Mn 3d": {"electrons_per_atom": 5.6, "centre_eV": -3.25, "lower_mark_eV": -4.7, "upper_mark_eV": -1.1}, "Fe 3d": {"electrons_per_atom": 6.7, "centre_eV": -3.31, "lower_mark_eV": -4.9, "upper_mark_eV": -1.0}, "Co 3d": {"electrons_per_atom": 7.8, "centre_eV": -2.54, "lower_mark_eV": -4.5, "upper_mark_eV": -1.4}}, "states_at_the_fermi_level_per_eV_per_atom": 0.87, "mean_states_per_eV_per_atom_in_ranges_from_the_fermi_level": {"−1.5 to 0 eV": 0.71, "−0.3 to 0 eV": 0.98, "0 to 0.3 eV": 0.87, "0 to 1.5 eV": 1.06}, "shares_at_the_fermi_level_percent": {"Mn 3d": 41, "Fe 3d": 32, "Co 3d": 8, "the rest": 19}, "states_at_the_fermi_level_per_eV_per_atom_of_its_element": {"Mn 3d": 0.72, "Fe 3d": 1.12, "Co 3d": 0.27}}, "ground_state": {"method": "r²SCAN", "program": "our DFT code", "energy_above_hull_meV_per_atom": 207, "magnetic_order": "ferrimagnetic", "kind_of_order_is_decided_in_this_method": false}, "notes_on_the_results": {"notes": ["Within 1.5 eV of the Fermi level the density of states, per eV and atom and averaged over about 0.1 eV, is highest (1.79) at the lower end of that range. Within 1.5 eV of the Fermi level it is lowest (0.21) at −0.85 eV.", "The remaining notes are on the crystal's structure and ground state.", "The crystal's relaxation moved far from the starting structure.", "The crystal's relaxation began in space group I-4m2 with 4 atoms in the primitive cell, and ended within 0.03 Å of the higher symmetry of space group F-43m.", "The magnetic order is undecided, since the lowest states are too close to rank with confidence."]}, "run_times": {"this_property": ["Our DFT code, r²SCAN single point with density of states (4 atoms, 11×11×11 k-mesh, 19×19×19 k-mesh for the density of states, spin-polarised): 47 s on 4 vCPUs (AMD EPYC)."]}}